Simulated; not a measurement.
{"formula": "CaFe2O4", "space_group": "Cmcm", "property": "magnetic ordering temperature, exchange couplings and magnons", "method": {"name": "r²SCAN linear response, with a classical Monte Carlo", "program": "The DFT code and UppASD 6.0.2"}, "notes": ["The spins are turned slightly, with all the electrons free to relax, and the energy is mapped on E = −Σ J e·e over pairs of unit vectors, so a positive J favours parallel spins.", "The magnons are from linear spin-wave theory without anisotropy.", "The response leaves out the U with which the crystal was relaxed.", "The Curie–Weiss temperature is much rougher than an ordering temperature, and can have the wrong sign where couplings compete.", "A coupling's neighbours are the number of such pairs that an atom of its first site has, on average.", "With the same couplings, quantum spins S would have mean-field and Curie–Weiss temperatures (S + 1)/S times as large as these classical ones.", "An element's sites are numbered as they come in the structure.", "The remaining notes are on the crystal's structure and ground state.", "In our tests on oxides, the gap in r²SCAN with a U missed measured ones by 0.5 eV on average, and was about as often too wide as too narrow.", "r²SCAN+U can choose the wrong magnetic order, or give one to a crystal that really has none."], "caution": "Some of these results are doubtful; see the notes after them.", "values": {"neel_temperature_K": null, "mean_field_temperature_K": 539, "curie_weiss_temperature_K": -506, "model_keeps_the_order": true, "magnon_bandwidth_meV": 62, "fastest_magnon_speed_km_per_s": 21, "slowest_magnon_speed_km_per_s": 5.4, "mean_spins_with_what_they_induce_μB": {"Fe": 4.8}, "chief_couplings": [{"pair": "Fe–Fe", "distance_Å": 3.03, "neighbours": 1, "spins": "parallel", "J_meV": 7.7}, {"pair": "Fe–Fe", "distance_Å": 3.03, "neighbours": 2, "spins": "opposed", "J_meV": -4.3}, {"pair": "Fe–Fe", "distance_Å": 3.09, "neighbours": 1, "spins": "opposed", "J_meV": -2.9}, {"pair": "Fe–Fe", "distance_Å": 3.09, "neighbours": 1, "spins": "parallel", "J_meV": -0.8}, {"pair": "Fe–Fe", "distance_Å": 3.56, "neighbours": 1, "spins": "opposed", "J_meV": -54.6}, {"pair": "Fe–Fe", "distance_Å": 4.29, "neighbours": 2, "spins": "opposed", "J_meV": -33.4}, {"pair": "Fe–Fe", "distance_Å": 4.68, "neighbours": 2, "spins": "parallel", "J_meV": 0.9}, {"pair": "Fe–Fe", "distance_Å": 5.7, "neighbours": 4, "spins": "half opposed", "J_meV": -0.7}]}, "measured": ["Measured on CaFe2O4 (Pnma): Curie-Weiss temperature -580 K."], "structure": {"cell": {"a": 3.035, "b": 9.882, "c": 10.001}, "sites": [["Ca", "4c", 0, 0.1116, 0.25], ["Fe", "8f", 0, 0.3653, 0.0719], ["O", "4a", 0, 0, 0], ["O", "4c", 0, 0.439, 0.25], ["O", "8f", 0, 0.2678, 0.6075]], "relaxed_in": "r²SCAN+U (U = 2.5 eV on Fe)", "starting_structure": "a calculated one from the Materials Project"}, "ground_state": {"method": "r²SCAN+U", "program": "dft", "energy_above_hull_meV_per_atom": 21, "magnetic_order": "antiferromagnetic"}, "notes_on_the_results": {"notes": ["In this calculation it is an insulator. The moment on O3 (0.11 μB) counts as induced, and not as a spin. Induced moments are by Hirshfeld's partitioning.", "All of one atom's couplings add up to: Fe +142 meV. In such a sum each counts as positive where it favours this order. The model fades them out between 7 and 14 Å, and each sum is of the faded ones, though the chief couplings are given whole. In the model, parallel spins lie 135 meV per spin above this order, with the structure held.", "This order isn't quite stable in the model, but cooling it in UppASD finds nothing that is lower by a thousandth of its energy.", "In a classical Monte Carlo (UppASD) it orders at 191 K, against 539 K in mean field. In one direction the order has next to no stiffness, so the Monte Carlo's figure depends much on the shape of the sample that was simulated, and isn't given as a value.", "The response is on a k-mesh of 72 points, with a smearing of 0.05 eV.", "For Cr, Mn, Fe and Ni, r²SCAN's couplings are usually too strong (judging by Alaei et al., arXiv:2504.15764). Classical spins order too low, which partly hides that in the temperature.", "The remaining notes are on the crystal's structure and ground state.", "The crystal lies 21 meV per atom above another structure of this formula, one from the Materials Project in space group Pnma.", "In its magnetic order, a distortion shifts atoms by up to 0.02 Å, which is averaged out in the structure that is given."]}, "run_times": {"this_property": ["r²SCAN single point (28 atoms, 48 k-points, spin-polarised, light settings): 10 s on 16 vCPUs (AMD EPYC).", "r²SCAN single point with exchange couplings (28 atoms, 72 k-points, spin-polarised): 7.2 min on 16 vCPUs (Intel Xeon).", "UppASD, classical Heisenberg Monte Carlo temperature scan with the model's ground state and spin waves (8 spins and 1,252 couplings per cell, supercells of some thousands of spins): 4.8 min on 2 vCPUs (AMD EPYC).", "Together these used 2.1 vCPU-hours."]}}